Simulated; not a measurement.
{"formula": "BaHg2O2Cl2", "space_group": "P4/mbm", "property": "band gap under pressure", "method": {"name": "r²SCAN, from cells of slightly less and more volume with the shape and atoms relaxed, at 0 K", "program": "dft", "known_error": "In our tests of r²SCAN on nine mostly stiff crystals without moments, the gap's dE/d ln V was on average 1.0 eV from the measured one and its dE/dP 7 meV per GPa, though a soft crystal's error per GPa can be many times that."}, "notes": ["The slopes leave out spin–orbit coupling, which can change them.", "The remaining notes are on the crystal's structure and ground state.", "The gap in r²SCAN is typically 20 to 30% too narrow, by our tests."], "caution": "Some of these results are doubtful; see the notes after them.", "values": {"gap_slope_with_pressure_meV_per_GPa": -2.7, "gap_slope_with_log_volume_eV": 0.13, "least_direct_gap_slope_with_log_volume_eV": -0.24, "hydrostatic_bulk_modulus_GPa": 48.8}, "structure": {"cell": {"a": 11.906, "c": 4.343}, "sites": [["Ba", "4g", 0.1361, 0.6361, 0], ["Hg", "8j", 0.078, 0.1727, 0.5], ["O", "8j", 0.086, 0.7714, 0.5], ["Cl", "2a", 0, 0, 0], ["Cl", "2c", 0, 0.5, 0.5], ["Cl", "4g", 0.329, 0.829, 0]], "relaxed_in": "r²SCAN", "starting_structure": "a calculated one from the Materials Project"}, "ground_state": {"method": "r²SCAN", "program": "dft", "energy_above_hull_meV_per_atom": 0, "band_gap_eV": 2.15, "band_gap_with_spin_orbit_eV": 2.09, "magnetic_order": "none"}, "notes_on_the_results": {"notes": ["With 2% less and more volume (steps of 0.02 in ln V), and the shape and atoms relaxed, the pressure changes by +1.03 and −0.92 GPa, which is a bulk modulus of 48.8 GPa. Each 1% of volume changes a by 0.32% and c by 0.36%.", "The r²SCAN gap changes by −2 meV when squeezed and by +3 meV when stretched, so dE/d ln V is 0.13 eV and dE/dP is −2.7 meV per GPa.", "The least direct gap changes by +6 meV when squeezed and by −4 meV when stretched, so its dE/d ln V is −0.24 eV and its dE/dP is 5.0 meV per GPa.", "A slope of under 1 eV in the volume is within the method's error, so even its sign is unsure."]}, "run_times": {"this_property": ["r²SCAN relaxation in a fixed cell, 5 runs (28 atoms, 80 k-points): from 18 s (1 step) to 40 s (5 steps) on 16 vCPUs (AMD EPYC), summing to 2.2 min.", "r²SCAN single point with band energies, 3 runs (28 atoms, 16 k-points, bands at 11 k-points): 11 to 17 s each on 16 vCPUs (AMD EPYC), summing to 39 s.", "Together these used 46 vCPU-minutes."]}}